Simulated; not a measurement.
{"formula": "GaAs", "space_group": "F-43m", "property": "an insulator's gap by GW with its levels iterated, and r²SCAN's screening held", "method": {"name": "evGW₀, starting from the crystal as relaxed in r²SCAN", "program": "VASP 6.6.1; our DFT code", "as_run": ["evGW₀, by VASP on top of our DFT code's G₀W₀, on the structure that r²SCAN relaxed in our DFT code, without spin–orbit coupling or phonons. The levels in G are iterated, while the orbitals and the screening stay r²SCAN's."], "by_quantity": ["band gap, least direct gap: evGW₀"], "in_general": "The quasiparticle levels are put back into the Green's function until they reproduce themselves, while the orbitals and the screening stay r²SCAN's. That suits s and p semiconductors, and fails where r²SCAN's bands are poor. Spin–orbit coupling and phonons are left out. On nine simple solids it missed measured gaps, with phonons' effect removed, by 0.1 eV on average and 0.4 at worst. Our DFT code calculates the first step and VASP the further cycles. Our own scripts extrapolate the first step in plane waves and k-points, add the cycles' change, and interpolate onto denser bands."}, "notes": ["evGW₀, by VASP on top of our DFT code's G₀W₀, on the structure that r²SCAN relaxed in our DFT code, without spin–orbit coupling or phonons. The levels in G are iterated, while the orbitals and the screening stay r²SCAN's.", "Convergence: the first step is our DFT code's, extrapolated in its k-mesh and basis. What the cycles add to it is VASP's, on 64 k-points with the screening cut off at 100 eV. The numerical error is about ±0.09 eV, its largest part from the first step's extrapolations."], "values": {"band_gap_by_evGW₀_in_eV": 1.54, "least_direct_gap_by_evGW₀_in_eV": 1.54}, "structure": {"cell": {"a": 5.666}, "sites": [["Ga", "4a", 0, 0, 0], ["As", "4c", 0.25, 0.25, 0.25]], "relaxed_in": "r²SCAN", "starting_structure": "a measured one from the Crystallography Open Database"}, "notes_on_the_results": {"notes": ["Band gap by evGW₀: 1.54 eV, direct, at Γ.", "Between the two edge states r²SCAN gives a gap of 0.96 eV, one step of GW from it gives 1.45 and evGW₀ gives 1.54.", "One step keeps only the share Z of the correction, 0.78 at the top and 0.79 at the bottom, and iterating the levels restores part of the rest."], "on_the_method": {"caveats": ["The numerical error is about ±0.09 eV, its largest part from the first step's extrapolations."], "uncertainty_of_the_calculation": {"band gap": "0.09 eV"}}}, "run_times": {"this_calculation": ["Our DFT code, G₀W₀@r²SCAN quasiparticle energies with their ground state, 6 runs (2 atoms): from 8 s (2×2×2 k-mesh, 117 bands, 100 eV screening cutoff) to 7.4 min (8×8×8 k-mesh, 117 bands, 100 eV screening cutoff) on 4 vCPUs (Intel Xeon), summing to 15 min.", "Our DFT code, G₀W₀@r²SCAN quasiparticle energies with their ground state (2 atoms, 10×10×10 k-mesh, 117 bands, 100 eV screening cutoff): 5.0 min on 16 vCPUs (Intel Xeon).", "Our DFT code, r²SCAN single point with band energies (2 atoms, 8×8×8 k-mesh, bands at 69 k-points): 8 s on 4 vCPUs (Intel Xeon)."]}}